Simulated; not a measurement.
{"formula": "Zr2ZnSb3", "space_group": "P-4m2", "property": "orbital make-up of the electronic states", "method": {"name": "r²SCAN, with Löwdin's projections of the states", "program": "our DFT code", "known_error": "In our tests on 61 crystals, our DFT code and VASP agreed within 0.05 eV on a centre and 1 point on a share nine times in ten, but another choice of orbitals often changes a share by 10 to 60% of itself, and typically moves a centre by 0.1 eV, or by 0.3 for an early metal's d and 0.7 for a metal's p."}, "notes": ["Our DFT code projects the states on free atoms' orbitals, made orthogonal by Löwdin's method, and our own script averages over energy, so counts and shares are approximate.", "A shell's centre is the mean energy of the middle 80% of its filled states, over all its element's atoms, and its marks are the means around their 10% and 90% points. Its count includes its share of the bonds, so a formally empty shell has one too.", "In our tests against measurement (in arXiv:1505.05245 and arXiv:2007.11150), r²SCAN put the d states of Zn and Cd 1.6 to 3.2 eV too high.", "Energies are from the Fermi level, and states are counted down to −17 eV. A shell may have gaps between its marks, so its centre is a mean and needn't be a level. Weight in a distant band can pull a mark far out, and the centre too.", "Densities of states are of both spins, and are converged to about 5%, except beside narrow peaks and in dips. Those at the Fermi level are averaged over about 0.1 eV, so beside a steep edge they take in its tail.", "The rest of the states lies in shells that aren't named, such as most elements' outer s, or in no orbital, as between the atoms. Most metals' empty p shells aren't projected on, so their neighbours' counts and shares take in part of that weight.", "These states are calculated without spin–orbit coupling, which would split Sb 5p."], "values": {"filled_shells": {"Zr 4d": {"electrons_per_atom": 3.3, "centre_eV": -1.99, "lower_mark_eV": -6.5, "upper_mark_eV": -0.3}, "Zn 3d": {"electrons_per_atom": 10.0, "centre_eV": -7.36, "lower_mark_eV": -7.5, "upper_mark_eV": -7.2}, "Sb 5s": {"electrons_per_atom": 1.6, "centre_eV": -9.39, "lower_mark_eV": -10.7, "upper_mark_eV": -6.0}, "Sb 5p": {"electrons_per_atom": 3.6, "centre_eV": -2.71, "lower_mark_eV": -5.5, "upper_mark_eV": -0.9}}, "states_at_the_fermi_level_per_eV_per_atom": 0.47, "mean_states_per_eV_per_atom_in_ranges_from_the_fermi_level": {"−1.5 to 0 eV": 0.65, "−0.3 to 0 eV": 0.56, "0 to 0.3 eV": 0.4, "0 to 1.5 eV": 0.38}, "shares_at_the_fermi_level_percent": {"Zr 4d": 63, "Sb 5p": 22, "Sb 5s": 1, "the rest": 14}, "states_at_the_fermi_level_per_eV_per_atom_of_its_element": {"Zr 4d": 0.89, "Zn 3d": 0.013, "Sb 5s": 0.007, "Sb 5p": 0.2}}, "structure": {"cell": {"a": 3.957, "c": 8.654}, "sites": [["Zr", "2g", 0, 0.5, 0.2661], ["Zn", "1a", 0, 0, 0], ["Sb", "1b", 0.5, 0.5, 0], ["Sb", "2g", 0, 0.5, 0.6254]], "relaxed_in": "r²SCAN", "starting_structure": "a calculated one, made by putting other elements into a structure from the Materials Project or the Crystallography Open Database and relaxing it with the learned potential PET-OMat"}, "ground_state": {"method": "r²SCAN", "program": "our DFT code", "energy_above_hull_meV_per_atom": 5, "magnetic_order": "none"}, "notes_on_the_results": {"notes": ["Within 1.5 eV of the Fermi level the density of states, per eV and atom and averaged over about 0.1 eV, is highest (1.30) at the lower end of that range. Within 1.5 eV of the Fermi level it is lowest (0.26) at +0.85 eV."]}, "run_times": {"this_property": ["Our DFT code, r²SCAN single point with density of states (6 atoms, 324 k-points, 2,312-point k-mesh for the density of states): 60 s on 4 vCPUs (AMD EPYC)."]}}